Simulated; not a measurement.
{"formula": "C12H24Br2CaN6O7", "space_group": "C2", "property": "second-order optical susceptibility", "method": {"name": "r²SCAN perturbation theory to third order, for the electrons at low frequency with the ions held, on the structure from r²SCAN+rVV10", "program": "The DFT code, with our own scripts for the figures over directions", "known_error": "In our tests on 17 crystals with gaps over 1.5 eV in r²SCAN, a main entry was typically 15% from the one measured with infrared light and at worst 3 times it, in NaNO₂, and small entries were far rougher."}, "notes": ["The response has local fields but no excitons, and keeps r²SCAN's own gap, which is about 5.0 eV on its k-mesh, though a mesh can miss the band edges.", "d is half of χ⁽²⁾, in Voigt's notation with x along a, y along b and z normal to both. Symmetry, and Kleinman's at low frequency, gives the entries that aren't listed, and all change sign in the inverted crystal.", "A powder's d is Kurtz and Perry's root mean square over orientations, which ignores phase matching. The largest d is a size, without its sign.", "Miller's ratio is the powder's d over the cube of the mean linear susceptibility.", "The groups that contain hydrogen are held in one orientation here. In a real crystal such groups often turn or are disordered, which can average their share of the effect away.", "The remaining notes are on the crystal's structure and ground state.", "The gap in r²SCAN+rVV10 is typically 20 to 30% too narrow, by our tests."], "caution": "Some of these results are doubtful; see the notes after them.", "values": {"powder_d_pm_per_V": 0.32, "largest_d_with_pump_and_harmonic_polarised_alike_pm_per_V": 0.58, "light_polarised_for_that_d": "along b", "d_pm_per_V": {"d22": 0.58, "d16": -0.4, "d23": -0.09, "d14": 0.03}, "refractive_indices_for_light_polarised": {"at θ = 32° from z and φ = 0° from x": 1.542, "along b": 1.629, "at θ = 58° from z and φ = 180° from x": 1.655}, "miller_ratio_pm_per_V": 0.08}, "structure": {"cell": {"a": 20.806, "b": 5.025, "c": 10.994, "beta": 116.54}, "sites": [["Ca", "2a", 0, 0.0146, 0], ["C", "4c", 0.0744, 0.5194, 0.9181], ["C", "4c", 0.099, 0.39, 0.8201], ["C", "4c", 0.1791, 0.325, 0.8983], ["C", "4c", 0.2107, 0.2025, 0.8143], ["C", "4c", 0.2244, 0.9172, 0.6811], ["C", "4c", 0.2305, 0.7824, 0.2018], ["O", "2b", 0, 0.9662, 0.5], ["O", "4c", 0.0603, 0.7636, 0.9036], ["O", "4c", 0.0727, 0.3703, 0.008], ["O", "4c", 0.0903, 0.9436, 0.226], ["N", "4c", 0.0858, 0.5706, 0.7049], ["N", "4c", 0.1832, 0.9729, 0.7408], ["N", "4c", 0.2229, 0.5986, 0.2864], ["H", "4c", 0.0331, 0.0832, 0.4856], ["H", "4c", 0.0341, 0.6406, 0.6613], ["H", "4c", 0.0685, 0.2072, 0.7794], ["H", "4c", 0.0791, 0.7987, 0.2724], ["H", "4c", 0.0991, 0.0962, 0.2868], ["H", "4c", 0.0934, 0.4761, 0.6292], ["H", "4c", 0.1207, 0.7386, 0.7316], ["H", "4c", 0.1839, 0.1915, 0.9805], ["H", "4c", 0.1832, 0.5956, 0.316], ["H", "4c", 0.1934, 0.9454, 0.1607], ["H", "4c", 0.2083, 0.5067, 0.9456], ["H", "4c", 0.2173, 0.7507, 0.6142], ["Br", "4c", 0.0981, 0.4331, 0.4187]], "relaxed_in": "r²SCAN+rVV10", "starting_structure": "a measured one from the Crystallography Open Database"}, "ground_state": {"method": "r²SCAN+rVV10", "program": "dft", "energy_above_hull_meV_per_atom": 126, "magnetic_order": "none"}, "notes_on_the_results": {"notes": ["A polar vibration, at 26 cm⁻¹, is too near zero to tell whether the crystal would distort."]}, "run_times": {"this_property": ["r²SCAN DFPT Raman tensors and χ⁽²⁾ with their ground state (52 atoms, 18 k-points, 32-point k-mesh for the density and further k-points of its own for the field's response): 3.3 min on 16 vCPUs (Intel Xeon)."]}}